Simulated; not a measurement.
{"formula": "LaPt2In", "space_group": "Amm2", "property": "relaxed structure and formation energy", "method": {"name": "r²SCAN", "program": "our DFT code", "known_error": "On alloys and other crystals with few anions or none in our tests, it missed measured formation enthalpies by 0.05 eV per atom and volumes by 1.5% on average. Its competing phases and elements may have used any of our builds. Put on one zero, their energies agreed within 0.13 meV per atom in nine of ten, but about one magnetic run in fifty ended in another state."}, "notes": ["A learned potential took the relaxation's first steps, and DFT finished it. No distortion of lower symmetry was looked for, except any that an order of spins or orbitals brings, so the crystal may be unstable against one.", "The values with spin–orbit coupling rest on a further run, with no atom moved. All the others leave it out. In our tests on six compounds, our DFT code and VASP differed by 0.01 eV per atom on average in the coupling's effect on the formation energy.", "The hull is built from a list of measured and predicted phases of these elements, in the same method. Most of those were relaxed by a learned potential and then loosely by DFT, which in a few left the potential's cell as it was.", "In our tests the cohesive energies of 22 transition metals missed by 0.4 eV per atom on average, and a compound carries its elements' errors in proportion.", "The states at the Fermi level are averaged over about 0.1 eV.", "A label such as Pt1 counts that element's sites, in the structure's order.", "The formation energy is relative to double hcp La, fcc Pt and tetragonal In."], "values": {"formation_energy_eV_per_atom": -1.0, "energy_above_hull_meV_per_atom": 29, "cohesive_energy_eV_per_atom": 5.42, "band_gap_eV": 0.0, "states_at_fermi_level_per_eV_per_atom": 0.27, "unenhanced_sommerfeld_coefficient_mJ_per_K2_per_mol_of_atoms": 0.64, "density_g_per_cm3": 12.1, "volume_Å3_per_atom": 22.09, "magnetic_order": "none", "formation_energy_with_spin_orbit_eV_per_atom": -0.954, "band_gap_with_spin_orbit_eV": 0.0, "states_at_fermi_level_with_spin_orbit_per_eV_per_atom": 0.31, "dimensions_of_bonding": 3, "is_polar": true, "nearest_neighbours_Å": {"Pt–Pt": 2.78, "La–Pt": 2.8, "Pt–In": 2.82}, "neighbours": {"La": "7 Pt (1 at 2.80, 4 at 2.99 and 2 at 3.10 Å), 6 In (4 at 3.66 and 2 at 3.69 Å) and 2 La at 3.96 Å", "Pt1": "2 Pt at 2.78 Å, 3 La (1 at 2.80 and 2 at 3.10 Å) and 4 In at 2.99 Å", "Pt2": "2 Pt at 2.78 Å, 3 In (1 at 2.82 and 2 at 3.09 Å) and 4 La at 2.99 Å", "In": "7 Pt (1 at 2.82, 4 at 2.99 and 2 at 3.09 Å)"}, "shortest_distances_of_other_pairs_Å": {"In–In": 3.96}, "lowest_mixture_of_other_formulas": [{"formula": "LaPt2In2", "space_group": "P2_1/m", "share_of_atoms": 0.469, "formation_energy_eV_per_atom": -0.937, "structure_is_by_analogy": true}, {"formula": "La7Pt16", "space_group": "I-42m", "share_of_atoms": 0.359, "formation_energy_eV_per_atom": -1.148, "structure_is_by_analogy": true}, {"formula": "La3Pt4In4", "space_group": "Immm", "share_of_atoms": 0.172, "formation_energy_eV_per_atom": -1.033, "structure_is_from": "Alexandria"}], "energy_above_that_mixture_meV_per_atom": 29}, "structure": {"cell": {"a": 4.306, "b": 3.955, "c": 10.378}, "sites": [["La", "2a", 0, 0, 0], ["Pt", "2a", 0, 0, 0.2699], ["Pt", "2b", 0.5, 0, 0.4396], ["In", "2b", 0.5, 0, 0.7114]], "relaxed_in": "r²SCAN", "before_relaxation": {"source": "a calculated one from the Alexandria database", "space_group": "Amm2", "cell": {"a": 4.349, "b": 3.943, "c": 10.445}, "sites": [["La", "2a", 0, 0, 0], ["Pt", "2a", 0, 0, 0.2709], ["Pt", "2b", 0.5, 0, 0.4411], ["In", "2b", 0.5, 0, 0.7124]]}}, "notes_on_the_results": {"notes": ["Another structure of this formula, one built by analogy with a form of LiLaPt₂, in space group Pnma, lies 29 meV per atom below the crystal. That structure has a formation energy of −1.029 eV per atom and 22.5 Å³ per atom, and is listed with 16 atoms in its primitive cell. On its own mesh of k-points, that structure's gap is zero in r²SCAN.", "No lower state came from starting with parallel spins.", "Its electrons could fill whole bands, but these overlap the next by at least 1.77 eV."]}, "run_times": {"relaxation_and_ground_state": ["The learned potential PET-MAD, first guess at the structure, which DFT may not use (4 atoms): 15 s on 4 vCPUs (AMD EPYC).", "Our DFT code, r²SCAN single point, 4 runs (4 atoms): from 11 s (120 k-points, spin-polarised) to 21 s (420 k-points, spin-polarised, light settings) on 4 vCPUs (Intel Xeon), summing to 61 s.", "Our DFT code, r²SCAN relaxation (4 atoms, 480 k-points, 5 steps): 24 s on 4 vCPUs (Intel Xeon).", "Our DFT code, r²SCAN relaxation (4 atoms, 2,352 k-points, 6 steps): 38 s on 16 vCPUs (Intel Xeon).", "Our DFT code, r²SCAN single point with band energies (4 atoms, 480 k-points, bands at 418 k-points): 32 s on 4 vCPUs (Intel Xeon).", "Our DFT code, r²SCAN single point with density of states (4 atoms, 1,944 k-points): 47 s on 4 vCPUs (Intel Xeon).", "Our DFT code, r²SCAN+SOC single point with density of states (4 atoms, 1,944 k-points): 50 s on 16 vCPUs (Intel Xeon).", "Together these used 35 vCPU-minutes."]}}